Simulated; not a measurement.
{"formula": "Mg3Sc4S8", "space_group": "C2/m", "property": "electric field gradients and quadrupole couplings", "method": {"name": "r²SCAN", "program": "dft", "known_error": "In our tests on 74 crystals, 83 quadrupole couplings of various elements lay typically 10% from the measured ones, and within 25% four times in five, though small ones can be far off."}, "notes": ["The gradients are for atoms at rest. Vzz is the tensor's principal value of largest size. A coupling is the size of eQVzz/h, for the isotope's tabulated quadrupole moment Q (Stone, IAEA, INDC(NDS)-0833, 2021). A site's number counts its element's sites in the structure's order."], "caution": "Some of these results are doubtful; see the notes after them.", "values": {"sites": {"Mg1": {"Vzz_1e21_V_per_m2": -0.24, "asymmetry": 0.23, "isotope": "25Mg", "quadrupole_coupling_size_MHz": 1.14, "highest_NQR_line_MHz": 0.337}, "Mg2": {"Vzz_1e21_V_per_m2": 0.31, "asymmetry": 0.88, "isotope": "25Mg", "quadrupole_coupling_size_MHz": 1.48, "highest_NQR_line_MHz": 0.398}, "Sc1": {"Vzz_1e21_V_per_m2": -0.68, "asymmetry": 0.34, "Vzz_axis": "towards a neighbouring S", "isotope": "45Sc", "quadrupole_coupling_size_MHz": 3.62, "highest_NQR_line_MHz": 0.767}, "Sc2": {"Vzz_1e21_V_per_m2": 0.32, "asymmetry": 0.64, "Vzz_axis": "at 66° to its shortest bond (to S)", "isotope": "45Sc", "quadrupole_coupling_size_MHz": 1.71, "highest_NQR_line_MHz": 0.35}, "Sc3": {"Vzz_1e21_V_per_m2": 0.95, "asymmetry": 0.77, "Vzz_axis": "towards a neighbouring S", "isotope": "45Sc", "quadrupole_coupling_size_MHz": 5.08, "highest_NQR_line_MHz": 1.02}, "S1": {"Vzz_1e21_V_per_m2": -0.45, "asymmetry": 0.88, "isotope": "33S", "quadrupole_coupling_size_MHz": 0.757, "highest_NQR_line_MHz": 0.424}, "S2": {"Vzz_1e21_V_per_m2": -2.94, "asymmetry": 0.56, "isotope": "33S", "quadrupole_coupling_size_MHz": 4.93, "highest_NQR_line_MHz": 2.59}, "S3": {"Vzz_1e21_V_per_m2": -2.4, "asymmetry": 0.48, "isotope": "33S", "quadrupole_coupling_size_MHz": 4.02, "highest_NQR_line_MHz": 2.09}, "S4": {"Vzz_1e21_V_per_m2": -3.58, "asymmetry": 0.18, "isotope": "33S", "quadrupole_coupling_size_MHz": 6.0, "highest_NQR_line_MHz": 3.02}}}, "structure": {"cell": {"a": 10.39, "b": 10.378, "c": 7.352, "beta": 134.74}, "sites": [["Mg", "2a", 0, 0, 0], ["Mg", "4e", 0.25, 0.25, 0], ["Sc", "2b", 0, 0.5, 0], ["Sc", "2d", 0, 0.5, 0.5], ["Sc", "4f", 0.25, 0.25, 0.5], ["S", "4g", 0, 0.2482, 0], ["S", "4h", 0, 0.2509, 0.5], ["S", "4i", 0.2501, 0, 0.4989], ["S", "4i", 0.2532, 0, 0.0072]], "relaxed_in": "r²SCAN", "starting_structure": "a calculated one from the Alexandria database"}, "ground_state": {"method": "r²SCAN", "program": "dft", "energy_above_hull_meV_per_atom": 50, "magnetic_order": "none"}, "notes_on_the_results": {"notes": ["At Sc2, a coarser mesh of k-points changes the gradient by 10%.", "At Mg1, Mg2, S1, S2, S3 and S4, a coarser mesh of k-points may change the gradient by up to a quarter, or by 0.04 × 10²¹ V/m² where it is small.", "Where the asymmetry is near 1, Vzz's sign and axis say little."]}, "run_times": {"this_property": ["r²SCAN single point with electric field gradients, 2 runs (15 atoms): 11 s (300 k-points) and 19 s (9×9×9 k-mesh) on 16 vCPUs (AMD EPYC)."]}}